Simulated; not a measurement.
{"formula": "La3RuIn", "space_group": "P-1", "property": "Mössbauer parameters", "of": {"nucleus": "99Ru"}, "method": {"name": "r²SCAN", "program": "dft", "known_error": "These runs use the DFT code's usual PAW data, as the ground state did."}, "notes": ["The parameters are for atoms at rest. Velocities are for the γ ray of 89.4 keV. The coupling is eQVzz, for the excited level's tabulated quadrupole moment Q of +231 mb (Stone, IAEA, INDC(NDS)-0833, 2021).", "The hyperfine field rests on the calculated magnetic order, leaves out its orbital and dipolar parts, which can be as large, and isn't given as a value. In our tests on two oxides, with parallel spins, it was 0.9 and 2.9 times the measured one.", "The isomer shift is against Ru metal, from the density at the nucleus by a straight line that is fitted to the measured shifts of 11 sites. Four of those are complex ions, which we calculated in salts of our own choice. We haven't compared this nucleus's calculated couplings with measured ones.", "Spin–orbit coupling is left out, which can move the gradients at and beside In. In our tests it moved some heavy elements' by next to nothing, and Bi's in Bi₂Se₃ by over half.", "The gradients are those of the magnetic state, whose order, uneven filling of the orbitals or slight distortion can give a site a gradient or an asymmetry that the structure's symmetry forbids."], "caution": "The crystal's structure or ground state is in some doubt; see the notes after the results.", "values": {"sites": {"Ru": {"isomer_shift_mm_per_s": -0.05, "quadrupole_coupling_mm_per_s": -1.43, "Vzz_1e21_V_per_m2": -18.4, "asymmetry": 0.75, "Vzz_axis": "at 87° to its shortest bond (to La)", "contact_hyperfine_field_T": null}}}, "structure": {"cell": {"a": 6.127, "b": 6.858, "c": 7.308, "alpha": 73.94, "beta": 84.57, "gamma": 88.88}, "sites": [["La", "2i", 0.1534, 0.1644, 0.0679], ["La", "2i", 0.2774, 0.1555, 0.5566], ["La", "2i", 0.3128, 0.6254, 0.1957], ["Ru", "2i", 0.4299, 0.9089, 0.8461], ["In", "2i", 0.2209, 0.6235, 0.6845]], "relaxed_in": "r²SCAN", "starting_structure": "a calculated one from the Alexandria database"}, "ground_state": {"method": "r²SCAN", "program": "dft", "energy_above_hull_meV_per_atom": 62, "magnetic_order": "ferromagnetic", "kind_of_order_is_decided_in_this_method": false}, "notes_on_the_results": {"notes": ["At Ru the calculation gives a contact hyperfine field of −2.7 T, counted as positive along the crystal's net spin moment.", "By Löwdin's projections in the DFT code, Ru's d orbitals hold 7.45 electrons, and dxy + dx²−y² − (dxz + dyz)/2 − dz² is +0.04, with z along the axis of Vzz. These counts move charge from anions to cations, so they compare only between sites with like neighbours, and to about 0.03 electron. A positive imbalance makes Vzz more positive, but uneven p orbitals, which aren't counted, often outweigh it.", "The remaining notes are on the crystal's structure and ground state.", "The crystal lies 62 meV per atom above another structure of this formula, one from OQMD in space group P6_3/mmc.", "The magnetic order is undecided, since no order with opposed spins was tried. DFT often gives a metal weak moments that the real one lacks, so this one's may not be real."]}, "run_times": {"this_property": ["r²SCAN single point with electric field gradients (10 atoms, 1,400 k-points, spin-polarised): 14 min on 16 vCPUs (Intel Xeon).", "r²SCAN single point with electric field gradients on a coarser k-mesh as a check (10 atoms, 672 k-points, spin-polarised): 5.2 min on 16 vCPUs (Intel Xeon).", "r²SCAN single point, 2 runs (10 atoms, 315 k-points, spin-polarised): 2.9 to 3.3 min each on 16 vCPUs (Intel Xeon).", "Together these used 6.6 vCPU-hours."]}}